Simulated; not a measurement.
{"formula": "CaLaBi", "space_group": "I4/mmm", "property": "magnetic ground state among collinear orders", "method": {"name": "r²SCAN+rVV10", "program": "dft", "known_error": "On metals with no moment on V to Ni or in an f shell in our tests, it told rightly whether a magnet has a net moment or is an antiferromagnet in 4 of 7, gave moments to 7 of 18 that have no magnetic order, and made weak magnets' moments several times too large. Its competing phases and elements may have used any of our builds. Put on one zero, their energies agreed within 0.13 meV per atom in nine of ten, but about one magnetic run in fifty ended in another state."}, "notes": ["The moments are spins alone, and a site's is that within a sphere whose radius is about 0.4 of its atom's shortest bond.", "The values leave out spin–orbit coupling."], "caution": "Some of these results are doubtful; see the notes after them.", "values": {"magnetic_order": "antiferromagnetic", "kind_of_order_is_decided_in_this_method": true, "net_moment_μB_per_formula_unit": 0.0, "site_moments_μB": {"La": [0.1, -0.1]}, "list_of_orders": [{"order": "the ground state's order", "energy_meV_per_magnetic_atom": -24}, {"order": "no moments", "energy_meV_per_magnetic_atom": 0}]}, "structure": {"cell": {"a": 4.746, "c": 17.645}, "sites": [["Ca", "4c", 0, 0.5, 0], ["La", "4e", 0, 0, 0.1786], ["Bi", "4e", 0, 0, 0.3678]], "relaxed_in": "r²SCAN+rVV10", "starting_structure": "a calculated one from the Open Quantum Materials Database"}, "ground_state": {"method": "r²SCAN+rVV10", "program": "dft", "energy_above_hull_meV_per_atom": 5}, "notes_on_the_results": {"notes": ["By their coarse meshes of k-points, the list's energies can be several meV off.", "Spins are opposed in all of the La–La pairs at 4.20 Å and in none at 4.75 Å. The spins form alternating (001) layers, 2.5 to 6.3 Å apart. Only some starts reach its moments, and DFT often gives such a metal moments that the real one lacks, so this one's may not be real.", "This is the lowest state found from eight collinear starts. The list's distances and energies, per La, are from rougher runs with fewer k-points, on the structure relaxed from parallel spins. With the two compared states relaxed and with the full k-points, this state lies 25 meV per La below the state without moments."]}}